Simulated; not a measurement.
{"formula": "CrFeGaC", "space_group": "P-3m1", "property": "Bader charges", "method": {"name": "r²SCAN, with Bader's analysis of the density", "program": "our DFT code", "known_error": "In our tests on over 100 crystals, our DFT code's and VASP's mean charges of an element differed by 0.01 e in the median, and by about 0.3 e at most, in perchlorates, where our DFT code's match a calculation with all the electrons."}, "notes": ["Sites are numbered by element in the order of the structure's list, and are given only where an element's atoms differ by 0.05 e or more.", "A Bader charge is not an oxidation state: in a salt it's usually smaller, and in an alloy it also counts how the atoms share the space.", "Our own script averages the atoms' charges, and gives any maximum of the density on a bond between two like atoms of a non-metal or metalloid to those atoms.", "The remaining notes are on the crystal's structure and ground state.", "r²SCAN puts the magnetic metals Cr, Fe and Co too low in energy beside many of their compounds, so one that has been made can seem unstable, most of all where that element is among its competing phases.", "r²SCAN can give a metal moments that are too large, or that the real one lacks, and can choose the wrong order."], "caution": "Some of these results are doubtful; see the notes after them.", "structure": {"cell": {"a": 2.916, "c": 12.338}, "sites": [["Cr", "2d", "1/3", "2/3", 0.0857], ["Fe", "2d", "1/3", "2/3", 0.4206], ["Ga", "2d", "1/3", "2/3", 0.7412], ["C", "1a", 0, 0, 0], ["C", "1b", 0, 0, 0.5]], "relaxed_in": "r²SCAN", "starting_structure": "a calculated one from the Open Quantum Materials Database"}, "values": {"mean_charges_e": null}, "ground_state": {"method": "r²SCAN", "program": "our DFT code", "energy_above_hull_meV_per_atom": 117, "magnetic_order": "antiferromagnetic"}, "notes_on_the_results": {"notes": ["A run for this analysis departs from the ground state's: the energy differs by over 25 meV per atom and a moment differs by 2.09 μB. So one of the two isn't converged, or they are in different states. For that reason its figures, which follow, don't count as the crystal's values.", "Bader charges, in e, as each element's mean: Cr +0.94, Fe +0.59, Ga −0.19 and C −1.34.", "Where an element's atoms differ, their charges by site are: C1 −1.55 and C2 −1.14.", "The atoms' regions have mean volumes, in Å³, of: Cr 10.0, Fe 9.9, Ga 16.2 and C 9.3.", "The remaining notes are on the crystal's structure and ground state.", "Against the structure on which the magnetic orders were first compared, the lowest one's relaxation strains the crystal by up to 1.2% and shifts atoms by up to 0.05 Å."]}, "run_times": {"this_property": ["Our DFT code, r²SCAN single point with Bader charges (16 atoms, 578 k-points, spin-polarised): 41 s on 16 vCPUs (AMD EPYC)."]}}